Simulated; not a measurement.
{"formula": "AgIrI4", "space_group": "C2/m", "property": "relaxed structure and formation energy", "method": {"name": "r²SCAN+rVV10", "program": "our DFT code", "known_error": "On layered crystals in our tests, it missed measured formation enthalpies by 0.08 eV per atom and volumes by 1.9% on average. Its competing phases and elements may have used any of our builds. Put on one zero, their energies agreed within 0.13 meV per atom in nine of ten, but about one magnetic run in fifty ended in another state."}, "notes": ["A learned potential took the relaxation's first steps, and DFT finished it. No distortion of lower symmetry was looked for, except any that an order of spins or orbitals brings, so the crystal may be unstable against one.", "The values with spin–orbit coupling rest on a further run, with no atom moved. All the others leave it out. In our tests on six compounds, our DFT code and VASP differed by 0.01 eV per atom on average in the coupling's effect on the formation energy.", "The hull is built from a list of measured and predicted phases of these elements, in the same method. Most of those were relaxed by a learned potential and then loosely by DFT, which in a few left the potential's cell as it was.", "In our tests the cohesive energies of 22 transition metals missed by 0.4 eV per atom on average, and a compound carries its elements' errors in proportion.", "A label such as I1 counts that element's sites, in the structure's order.", "The formation energy is relative to fcc Ag, fcc Ir and solid I₂.", "Our list of phases has no other structure of this formula, so none was compared.", "r²SCAN+rVV10 puts Cu's and Ag's filled d levels too high, so such a compound's gap is typically 1 to 2 eV too narrow, and can close."], "caution": "Some of these results are doubtful; see the notes after them.", "structure": {"cell": {"a": 12.697, "b": 4.021, "c": 7.419, "beta": 101.77}, "sites": [["Ag", "2a", 0, 0, 0], ["Ir", "2d", 0, 0.5, 0.5], ["I", "4i", 0.1169, 0, 0.4018], ["I", "4i", 0.3718, 0, 0.1614]], "relaxed_in": "r²SCAN+rVV10", "before_relaxation": {"source": "a calculated one from the Alexandria database", "space_group": "C2/m", "cell": {"a": 13.225, "b": 4.081, "c": 7.631, "beta": 99.92}, "sites": [["Ag", "2a", 0, 0, 0], ["Ir", "2d", 0, 0.5, 0.5], ["I", "4i", 0.1127, 0, 0.4027], ["I", "4i", 0.382, 0, 0.172]]}}, "values": {"formation_energy_eV_per_atom": -0.18, "energy_above_hull_meV_per_atom": 42, "cohesive_energy_eV_per_atom": 2.94, "band_gap_eV": 0.49, "gap_is_direct": false, "least_direct_gap_eV": 1.12, "density_g_per_cm3": 7.23, "volume_Å3_per_atom": 30.9, "magnetic_order": "none", "formation_energy_with_spin_orbit_eV_per_atom": -0.159, "band_gap_with_spin_orbit_eV": 0.52, "least_direct_gap_with_spin_orbit_eV": 1.12, "dimensions_of_bonding": 2, "is_polar": false, "nearest_neighbours_Å": {"Ir–I": 2.69, "Ag–I": 2.99}, "neighbours": {"Ag": "6 I (4 at 2.99 and 2 at 3.05 Å) [AgI₆ octahedron, angles 79 to 101°]", "Ir": "6 I (4 at 2.69 and 2 at 2.70 Å) [IrI₆ octahedron, angles 83 to 97°]", "I1": "2 Ir at 2.69 Å (97° apart) and 1 Ag at 3.05 Å", "I2": "1 Ir at 2.70 Å and 2 Ag at 2.99 Å"}, "lowest_mixture_of_other_formulas": [{"formula": "IrI3", "space_group": "Fddd", "share_of_atoms": 0.667, "formation_energy_eV_per_atom": -0.198, "structure_is_by_analogy": true}, {"formula": "AgI", "space_group": "P6_3mc", "share_of_atoms": 0.333, "formation_energy_eV_per_atom": -0.269, "structure_is_from": "the Materials Project"}], "energy_above_that_mixture_meV_per_atom": 42}, "notes_on_the_results": {"notes": ["With a gap as narrow as this crystal's, r²SCAN+rVV10 can put the wrong valley lowest, as it does in Ge.", "Through its 6 I, Ag shares edges with 2 Ag and 4 Ir. Through its 6 I, Ir shares edges with 4 Ag and 2 Ir.", "The strongest bonds, judged by their lengths, form layers, and the shortest contact between those is I–I at 3.95 Å.", "No lower state came from starting with parallel or opposed spins.", "The band gap is indirect, from the zone-boundary point k = (1, 0, 0) to a point near k = (0.89, 0.26, 0.06). The least direct gap lies at a point near k = (0.59, 0.18, 0.2). Here k is in the reciprocal axes of the conventional cell."]}, "run_times": {"relaxation_and_ground_state": ["The learned potential PET-MAD, first guess at the structure, which DFT may not use (6 atoms): 14 s on 4 vCPUs (AMD EPYC).", "Our DFT code, r²SCAN+rVV10 single point, 5 runs (6 atoms): from 6 s (72 k-points, light settings) to 21 s (288 k-points) on 4 vCPUs (Intel Xeon), summing to 53 s.", "Our DFT code, r²SCAN+rVV10 single point (12 atoms, 36 k-points, spin-polarised, light settings): 10 s on 16 vCPUs (Intel Xeon).", "Our DFT code, r²SCAN+rVV10 relaxation, 2 runs (6 atoms): 8 s (200 k-points, 2 steps) and 13 s (108 k-points, 7 steps) on 16 vCPUs (Intel Xeon).", "Our DFT code, r²SCAN+rVV10 single point with band energies (6 atoms, 128 k-points, bands at 198 k-points): 20 s on 16 vCPUs (Intel Xeon).", "Our DFT code, r²SCAN+rVV10 single point with band energies, 2 runs (6 atoms, 128 k-points): 11 s (bands at 35 k-points) and 14 s (bands at 15 k-points) on 4 vCPUs (Intel Xeon).", "Our DFT code, r²SCAN+rVV10+SOC single point with band energies (6 atoms, 72 k-points, bands at 14 k-points): 18 s on 16 vCPUs (Intel Xeon).", "Together these used 25 vCPU-minutes."]}}